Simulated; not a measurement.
{"formula": "Fe2O(PO4)", "space_group": "C2/c", "property": "dielectric response", "method": {"name": "r²SCAN+U (U = 2.5 eV on Fe) finite displacements for the vibrations and the Born charges, by forces and Berry phases, and PBEsol+U (U = 3.5 eV on Fe) perturbation theory for the electronic permittivity, at 0 K, in its magnetic order", "program": "dft", "known_error": "In our tests on magnetic insulators, nearly all with a U, PBEsol's electronic permittivity on its own structures was typically 17% above the measured one (17 crystals, whose mean errors ran from 5 to 40%), and in CrN, where it stood in as it does here, both permittivities were about 35% above those of one measured film."}, "notes": ["The indices and the reflectance, at normal incidence, hold well below the gap and above the vibrations, and the polarisability is by Clausius and Mossotti's relation. A single permittivity is a mean over directions, and the single index and the reflectance follow from the mean electronic permittivity. The principal indices are listed lowest first, and the birefringence is their spread.", "Tensors have x along a and y in the plane of a and b, and a Born tensor is that of the atom at its site's listed position, with a row for each direction of the field. An element's sites are numbered in the structure's order.", "The listed frequencies are harmonic, at Γ and transverse, with each degenerate set given once. Stability away from Γ wasn't calculated.", "The remaining notes are on the crystal's structure and ground state.", "In our tests on oxides, the gap in r²SCAN with a U missed measured ones by 0.5 eV on average, and was about as often too wide as too narrow.", "r²SCAN+U can choose the wrong magnetic order, or give one to a crystal that really has none."], "caution": "Some of these results are doubtful; see the notes after them.", "structure": {"cell": {"a": 7.598, "b": 7.594, "c": 7.279, "beta": 121.05}, "sites": [["Fe", "4a", 0, 0, 0], ["Fe", "4c", 0.25, 0.25, 0], ["P", "4e", 0, 0.3753, 0.25], ["O", "4e", 0, 0.8872, 0.25], ["O", "8f", 0.0379, 0.2571, 0.1031], ["O", "8f", 0.1878, 0.4951, 0.3738]], "relaxed_in": "r²SCAN+U (U = 2.5 eV on Fe)", "starting_structure": "a measured one from the Crystallography Open Database"}, "values": {"static_permittivity": 26.8, "electronic_permittivity": 8.12, "ionic_permittivity": 18.7, "refractive_index": 2.85, "principal_refractive_indices": [2.204, 3.115, 3.129], "birefringence": 0.925, "reflectance_below_the_gap": 0.231, "electronic_polarisability_Å3_per_formula_unit": 15.1, "static_permittivity_tensor": [[46.7, 0, -4.6], [0, 21.2, 0], [-4.6, 0, 12.6]], "electronic_permittivity_tensor": [[9.78, 0, -0.15], [0, 9.7, 0], [-0.15, 0, 4.86]], "born_charges_e": [{"site": "Fe1", "mean": 5.55, "tensor": [[6.56, 3.3, -0.12], [3.09, 6.4, 0.08], [-0.43, -0.35, 3.71]]}, {"site": "Fe2", "mean": 0.64, "tensor": [[-0.27, -2.56, 0.45], [-2.48, -0.07, 0.54], [0.12, 0.13, 2.25]]}, {"site": "P", "mean": 4.14, "tensor": [[4.28, 0, -0.23], [0, 4.27, 0], [0.05, 0, 3.85]]}, {"site": "O1", "mean": -2.32, "tensor": [[-1.93, 0, -0.61], [0, -1.99, 0], [0.47, 0, -3.05]]}, {"site": "O2", "mean": -1.99, "tensor": [[-2.24, 0.74, 0.81], [0.27, -2.03, -0.63], [0.65, -0.76, -1.71]]}, {"site": "O3", "mean": -2.01, "tensor": [[-2.08, -0.3, -0.56], [-0.74, -2.28, -0.75], [-0.76, -0.65, -1.67]]}], "infrared_active_frequencies_cm-1": [100, 102, 114, 158, 158, 169, 192, 225, 225, 237, 242, 296, 325, 326, 344, 366, 367, 387, 514, 531, 552, 605, 606, 1021, 1023, 1046, 1047], "permittivity_that_each_adds": [5.58, 0.04, 4.39, 0.6, 0.01, 0.02, 0.03, 0.01, 0.02, 1.68, 1.7, 0.06, 1.1, 0.99, 0.09, 0.38, 0.56, 0.17, 0.0, 0.06, 0.44, 0.05, 0.06, 0.0, 0.19, 0.24, 0.24], "other_optical_frequencies_cm-1": [107, 112, 190, 253, 267, 269, 326, 331, 358, 471, 546, 567, 598, 599, 1026, 1032, 1033, 1081], "highest_polar_longitudinal_frequency_cm-1": 1095}, "ground_state": {"method": "r²SCAN+U", "program": "dft", "energy_above_hull_meV_per_atom": 2, "magnetic_order": "antiferromagnetic"}, "notes_on_the_results": {"notes": ["Perturbation theory here doesn't take r²SCAN with spin, so the electronic permittivity is PBEsol+U's, on the same structure. HSE06 gave no electronic permittivity. The response to a field didn't converge with the k-points of our usual mesh, and no finer one was run. So PBEsol stood in for HSE06, with a U of 3.5 eV on Fe. In our tests PBEsol+U's value was 8 to 34% above HSE06's in seven magnets, and 81% in one with a narrow gap, so it doesn't compare well with another crystal's in HSE06.", "Of the 18.7 that the ions add to the mean permittivity, 5.58 comes from the vibration at 100 cm⁻¹ (kinetic energy 52% Fe and 45% O), 4.39 from that at 114 cm⁻¹ (65% Fe and 30% O) and 1.70 from that at 242 cm⁻¹ (52% Fe and 44% O). The polar vibrations' mean frequency, weighted by what each adds and taken over inverse squares, is 135 cm⁻¹.", "The lowest optical vibration's kinetic energy is 52% Fe and 45% O, and the highest one's 65% O and 35% P.", "With so narrow a gap the electronic permittivity can be far off.", "Whether it has a gap depends on its magnetic state, since it is a metal in at least one other that was tried.", "The structure's symmetry forbids piezoelectricity.", "For comparison, the crystal was relaxed again and calculated wholly in PBEsol, with a U of 3.5 eV on Fe. Its volume there is 0.1% smaller. That gives a mean electronic permittivity of 8.10 and a static one of 25.8, with the lowest vibration at 95 cm⁻¹. That relaxation, and any run in PBEsol with phonons or Berry phases, count in this record's times, but not in its values."]}, "run_times": {"this_property": ["r²SCAN+U finite-difference Γ-point phonons with their ground state (16 atoms, 200 k-points, spin-polarised): 32 min on 16 vCPUs (AMD EPYC).", "r²SCAN+U single point with Berry-phase polarisation, 25 runs (16 atoms, 245 k-points, spin-polarised): 87 s to 3.3 min each on 16 vCPUs, summing to 53 min.", "HSE06 single point (16 atoms, 45 k-points, spin-polarised): 3.8 min on 16 vCPUs (AMD EPYC).", "HSE06 DFPT permittivity and Born charges with their ground state (16 atoms, 45 k-points, spin-polarised): 27 min on 32 vCPUs (AMD EPYC).", "PBEsol+U single point, 5 runs (16 atoms, spin-polarised): from 8 s (32 k-points, light settings) to 13 s (60 k-points) on 4 vCPUs (AMD EPYC), summing to 53 s.", "PBEsol+U single point, 2 runs (16 atoms, spin-polarised): 15 s (200 k-points) and 25 s (256 k-points) on 16 vCPUs (AMD EPYC).", "PBEsol+U search for the lowest filling of the orbitals, 2 runs (16 atoms, 18 k-points, spin-polarised, light settings): 11 to 12 s each on 4 vCPUs (AMD EPYC).", "PBEsol+U single point with band energies, 8 runs (16 atoms, 200 k-points, spin-polarised): from 13 s (bands at 8 k-points) to 61 s (bands at 307 k-points) on 16 vCPUs, summing to 3.5 min.", "PBEsol+U DFPT permittivity and Born charges with their ground state (16 atoms, 200 k-points, 1,120-point k-mesh for the field's response in a reduced basis, spin-polarised): 10 min on 32 vCPUs (Intel Xeon).", "PBEsol+U relaxation, 2 runs (16 atoms, spin-polarised): 20 s (200 k-points, 2 steps) and 23 s (128 k-points, 8 steps) on 16 vCPUs (AMD EPYC).", "PBEsol+U DFPT Γ-point phonons, permittivity and Born charges with their ground state (16 atoms, 200 k-points, 1,120-point k-mesh for the field's response in a reduced basis, spin-polarised): 26 min on 32 vCPUs (Intel Xeon).", "Together these used 59 vCPU-hours."]}}